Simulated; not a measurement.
{"formula": "C7H5Br2O2Re", "space_group": "P2_1/m", "property": "orbital make-up of the electronic states", "method": {"name": "r²SCAN+rVV10, with Löwdin's projections of the states", "program": "our DFT code", "known_error": "In our tests on 61 crystals, our DFT code and VASP agreed within 0.05 eV on a centre and 1 point on a share nine times in ten, but another choice of orbitals often changes a share by 10 to 60% of itself, and typically moves a centre by 0.1 eV, or by 0.3 for an early metal's d and 0.7 for a metal's p."}, "notes": ["Our DFT code projects the states on free atoms' orbitals, made orthogonal by Löwdin's method, and our own script averages over energy, so counts and shares are approximate.", "A shell's centre is the mean energy of the middle 80% of its filled states, over all its element's atoms, and its marks are the means around their 10% and 90% points. Its count includes its share of the bonds, so a formally empty shell has one too.", "What a shell has below the lowest energy that is counted, as in the 2s bands of N, O and F, is left out, so its count can be short.", "Energies are from the valence-band top, and states are counted down to −12 eV. A shell may have gaps between its marks, so its centre is a mean and needn't be a level. Weight in a distant band can pull a mark far out, and the centre too.", "The shares of the highest filled and the lowest empty state are means over any states that are degenerate with them. Those within 0.3 eV can differ, since a flatter band nearby can outweigh that state.", "The rest of the states lies in shells that aren't named, such as most elements' outer s, or in no orbital, as between the atoms. Most metals' empty p shells aren't projected on, so their neighbours' counts and shares take in part of that weight.", "These states are calculated without spin–orbit coupling, which would split Br 4p and Re 5d."], "caution": "The crystal's structure or ground state is in some doubt; see the notes after the results.", "structure": {"cell": {"a": 6.211, "b": 12.187, "c": 6.371, "beta": 108.69}, "sites": [["Re", "2e", 0.0079, 0.25, 0.4667], ["H", "2e", 0.8354, 0.25, 0.8393], ["H", "4f", 0.261, 0.571, 0.4243], ["H", "4f", 0.4238, 0.6398, 0.8479], ["C", "2e", 0.77, 0.25, 0.6605], ["C", "4f", 0.2209, 0.1498, 0.6548], ["C", "4f", 0.2811, 0.6553, 0.4798], ["C", "4f", 0.3733, 0.6923, 0.7041], ["O", "4f", 0.3497, 0.0898, 0.7682], ["Br", "4f", 0.0833, 0.1113, 0.188]], "relaxed_in": "r²SCAN+rVV10", "starting_structure": "a measured one from the Crystallography Open Database"}, "values": {"filled_shells": {"Re 5d": {"electrons_per_atom": 5.5, "centre_eV": -3.12, "lower_mark_eV": -7.7, "upper_mark_eV": -0.4}, "H 1s": {"electrons_per_atom": 0.6, "centre_eV": -6.9, "lower_mark_eV": -9.5, "upper_mark_eV": -4.9}, "C 2p": {"electrons_per_atom": 2.6, "centre_eV": -5.75, "lower_mark_eV": -9.3, "upper_mark_eV": -2.5}, "O 2p": {"electrons_per_atom": 4.4, "centre_eV": -6.43, "lower_mark_eV": -8.9, "upper_mark_eV": -3.2}, "Br 4p": {"electrons_per_atom": 5.4, "centre_eV": -1.86, "lower_mark_eV": -3.6, "upper_mark_eV": -0.5}}, "shares_within_0.3_eV_of_the_valence_band_top_percent": {"Br 4p": 38, "Re 5d": 32, "C 2p": 17, "O 2p": 10, "the rest": 2}, "shares_within_0.3_eV_of_the_conduction_band_bottom_percent": {"C 2p": 35, "Re 5d": 30, "Br 4p": 22, "O 2p": 9, "the rest": 5}, "shares_of_the_highest_filled_state_percent": {"Br 4p": 42, "Re 5d": 30, "C 2p": 17, "O 2p": 9, "the rest": 2}, "shares_of_the_lowest_empty_state_percent": {"C 2p": 35, "Re 5d": 30, "Br 4p": 21, "O 2p": 8, "the rest": 6}}, "ground_state": {"method": "r²SCAN+rVV10", "program": "our DFT code", "energy_above_hull_meV_per_atom": 222, "magnetic_order": "none"}, "notes_on_the_results": {"notes": ["The remaining notes are on the crystal's structure and ground state.", "Its volume ends 6% smaller than in the measured structure from which it began. The calculation leaves out thermal and zero-point expansion.", "In our tests on crystals of molecules, so narrow a gap in r²SCAN+rVV10 was typically 25 to 40% narrower than HSE06's."]}, "run_times": {"this_property": ["Our DFT code, r²SCAN+rVV10 single point with density of states (34 atoms, 60 k-points, 450-point k-mesh for the density of states): 54 s on 16 vCPUs (AMD EPYC)."]}}